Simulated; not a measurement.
{"formula": "C14H8Cl2N4O2", "space_group": "C2/m", "property": "Bader charges", "method": {"name": "r²SCAN+rVV10, with Bader's analysis of the density", "program": "our DFT code", "known_error": "In our tests on over 100 crystals, our DFT code's and VASP's mean charges of an element differed by 0.01 e in the median, and by about 0.3 e at most, in perchlorates, where our DFT code's match a calculation with all the electrons."}, "notes": ["Sites are numbered by element in the order of the structure's list, and are given only where an element's atoms differ by 0.05 e or more.", "A Bader charge is not an oxidation state: in a salt it's usually smaller, and in an alloy it also counts how the atoms share the space.", "Our own script averages the atoms' charges, and gives any maximum of the density on a bond between two like atoms of a non-metal or metalloid to those atoms.", "The remaining notes are on the crystal's structure and ground state.", "In a crystal of molecules, the gap in r²SCAN+rVV10 was typically 35 to 45% narrower than by G₀W₀ in our tests."], "values": {"mean_charges_e": {"C": 0.51, "H": 0.11, "O": -1.19, "N": -1.29, "Cl": -0.21}, "charges_of_unlike_sites_e": {"C1": 1.18, "C2": 0.07, "C3": 1.18, "C4": 0.43, "C5": 0.67, "C6": 0.41, "C7": 0.05, "C8": 1.17, "C9": 0.69, "C10": 1.17, "C11": 0.01, "C12": 0.01}, "mean_basin_volumes_Å3": {"C": 9.1, "H": 6.1, "O": 14.3, "N": 16.3, "Cl": 31.5}}, "structure": {"cell": {"a": 18.905, "b": 6.7, "c": 10.677, "beta": 92.76}, "sites": [["C", "4i", 0.03, 0, 0.2824], ["C", "4i", 0.0906, 0, 0.3622], ["C", "4i", 0.0956, 0, 0.112], ["C", "4i", 0.0946, 0, 0.7396], ["C", "4i", 0.1531, 0, 0.3011], ["C", "4i", 0.2235, 0, 0.8645], ["C", "4i", 0.3416, 0, 0.7241], ["C", "4i", 0.3469, 0, 0.8549], ["C", "4i", 0.4058, 0, 0.6673], ["C", "4i", 0.4662, 0, 0.8528], ["C", "8j", 0.1258, 0.1811, 0.7718], ["C", "8j", 0.1916, 0.1814, 0.8357], ["H", "4i", 0.0877, 0, 0.4629], ["H", "4i", 0.0972, 0, 0.0105], ["H", "4i", 0.2917, 0, 0.6704], ["H", "4i", 0.4829, 0, 0.0953], ["H", "8j", 0.0985, 0.3184, 0.7461], ["H", "8j", 0.2187, 0.3187, 0.8611], ["O", "4i", 0.0325, 0, 0.6632], ["O", "4i", 0.2904, 0, 0.9265], ["N", "4i", 0.0315, 0, 0.1584], ["N", "4i", 0.1576, 0, 0.1772], ["N", "4i", 0.4088, 0, 0.9197], ["N", "4i", 0.4685, 0, 0.7281], ["Cl", "4i", 0.2323, 0, 0.3901], ["Cl", "4i", 0.4056, 0, 0.5055]], "relaxed_in": "r²SCAN+rVV10", "starting_structure": "a measured one from the Crystallography Open Database"}, "ground_state": {"method": "r²SCAN+rVV10", "program": "our DFT code", "energy_above_hull_meV_per_atom": 343, "magnetic_order": "none"}, "notes_on_the_results": {"notes": ["The remaining notes are on the crystal's structure and ground state.", "Its volume ends 6% smaller than in the measured structure from which it began. The calculation leaves out thermal and zero-point expansion."]}, "run_times": {"this_property": ["Our DFT code, r²SCAN+rVV10 single point with Bader charges (60 atoms, 60 k-points): 24 s on 16 vCPUs (AMD EPYC)."]}}